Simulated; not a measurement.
{"formula": "TaF5", "space_group": "P2_1/c", "property": "Bader charges", "method": {"name": "r²SCAN+rVV10, with Bader's analysis of the density", "program": "our DFT code", "known_error": "In our tests on over 100 crystals, our DFT code's and VASP's mean charges of an element differed by 0.01 e in the median, and by about 0.3 e at most, in perchlorates, where our DFT code's match a calculation with all the electrons."}, "notes": ["Sites are numbered by element in the order of the structure's list, and are given only where an element's atoms differ by 0.05 e or more.", "A Bader charge is not an oxidation state: in a salt it's usually smaller, and in an alloy it also counts how the atoms share the space.", "Our own script averages the atoms' charges, and gives any maximum of the density on a bond between two like atoms of a non-metal or metalloid to those atoms.", "The values leave out spin–orbit coupling.", "The remaining notes are on the crystal's structure and ground state.", "The gap of a halide in r²SCAN+rVV10 is typically 25 to 35% too narrow, by our tests.", "With spin–orbit coupling a gap in r²SCAN+rVV10 is usually too narrow, so it needn't be nearer the real one than the gap without."], "caution": "The crystal's structure or ground state is in some doubt; see the notes after the results.", "structure": {"cell": {"a": 5.023, "b": 9.013, "c": 8.078, "beta": 115.2}, "sites": [["Ta", "4e", -0.0116, 0.2597, 0.3662], ["F", "4e", 0.1918, 0.5553, 0.6669], ["F", "4e", -0.0419, 0.226, 0.1071], ["F", "4e", 0.365, 0.6575, 0.2459], ["F", "4e", 0.2157, 0.0954, 0.4841], ["F", "4e", 0.3247, 0.1442, 0.8797]], "relaxed_in": "r²SCAN+rVV10", "starting_structure": "a calculated one from the Alexandria database"}, "values": {"mean_charges_e": {"Ta": 3.27, "F": -0.65}, "charges_of_unlike_sites_e": {"F1": -0.64, "F2": -0.71, "F3": -0.63, "F4": -0.64, "F5": -0.64}, "mean_basin_volumes_Å3": {"Ta": 9.0, "F": 14.7}}, "ground_state": {"method": "r²SCAN+rVV10", "program": "our DFT code", "energy_above_hull_meV_per_atom": 76, "magnetic_order": "none"}, "notes_on_the_results": {"notes": ["The remaining notes are on the crystal's structure and ground state.", "The crystal's relaxation moved far from the starting structure.", "The crystal lies 76 meV per atom above another structure of this formula, a measured one (COD 1528377) in space group C2/m."]}, "run_times": {"this_property": ["Our DFT code, r²SCAN+rVV10 single point with Bader charges (24 atoms, 120 k-points): 21 s on 16 vCPUs (Intel Xeon)."]}}